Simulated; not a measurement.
{"formula": "Ca3Pd8Sb", "space_group": "R3m", "property": "orbital make-up of the electronic states", "method": {"name": "r²SCAN, with Löwdin's projections of the states", "program": "our DFT code", "known_error": "In our tests on 61 crystals, our DFT code and VASP agreed within 0.05 eV on a centre and 1 point on a share nine times in ten, but another choice of orbitals often changes a share by 10 to 60% of itself, and typically moves a centre by 0.1 eV, or by 0.3 for an early metal's d and 0.7 for a metal's p."}, "notes": ["Our DFT code projects the states on free atoms' orbitals, made orthogonal by Löwdin's method, and our own script averages over energy, so counts and shares are approximate.", "A shell's centre is the mean energy of the middle 80% of its filled states, over all its element's atoms, and its marks are the means around their 10% and 90% points. Its count includes its share of the bonds, so a formally empty shell has one too.", "Energies are from the Fermi level, and states are counted down to −12 eV, or −17 for Sb 5s and Sb 5p. A shell may have gaps between its marks, so its centre is a mean and needn't be a level. Weight in a distant band can pull a mark far out, and the centre too.", "Densities of states are of both spins, and are converged to about 5%, except beside narrow peaks and in dips. Those at the Fermi level are averaged over about 0.1 eV, so beside a steep edge they take in its tail.", "The rest of the states lies in shells that aren't named, such as most elements' outer s, or in no orbital, as between the atoms. Most metals' empty p shells aren't projected on, so their neighbours' counts and shares take in part of that weight.", "The empty d shell of Ca is projected on for the shares, and not for the counts.", "The d shell of Ca is wide enough to take in part of the neighbours' states, so its weight at the Fermi level can be too high.", "These states are calculated without spin–orbit coupling, which would split Sb 5p."], "structure": {"cell": {"a": 5.431, "c": 26.477}, "sites": [["Ca", "3a", 0, 0, 0], ["Ca", "3a", 0, 0, 0.1307], ["Ca", "3a", 0, 0, 0.5176], ["Pd", "3a", 0, 0, 0.3159], ["Pd", "3a", 0, 0, 0.8172], ["Pd", "9b", 0.1651, 0.8349, 0.4018], ["Pd", "9b", 0.1665, 0.8335, 0.8997], ["Sb", "3a", 0, 0, 0.6493]], "relaxed_in": "r²SCAN", "starting_structure": "a calculated one from the Alexandria database"}, "values": {"filled_shells": {"Pd 4d": {"electrons_per_atom": 9.4, "centre_eV": -2.73, "lower_mark_eV": -4.4, "upper_mark_eV": -1.1}, "Sb 5s": {"electrons_per_atom": 1.8, "centre_eV": -9.39, "lower_mark_eV": -10.4, "upper_mark_eV": -2.1}, "Sb 5p": {"electrons_per_atom": 3.5, "centre_eV": -3.51, "lower_mark_eV": -5.2, "upper_mark_eV": -0.4}}, "states_at_the_fermi_level_per_eV_per_atom": 0.6, "mean_states_per_eV_per_atom_in_ranges_from_the_fermi_level": {"−1.5 to 0 eV": 0.85, "−0.3 to 0 eV": 0.6, "0 to 0.3 eV": 0.64, "0 to 1.5 eV": 0.38}, "shares_at_the_fermi_level_percent": {"Pd 4d": 63, "Sb 5p": 12, "Ca 3d": 8, "the rest": 17}, "states_at_the_fermi_level_per_eV_per_atom_of_its_element": {"Ca 3d": 0.19, "Pd 4d": 0.57, "Sb 5s": 0.033, "Sb 5p": 0.88}}, "ground_state": {"method": "r²SCAN", "program": "our DFT code", "energy_above_hull_meV_per_atom": 92, "magnetic_order": "none"}, "notes_on_the_results": {"notes": ["Within 1.5 eV of the Fermi level the density of states, per eV and atom and averaged over about 0.1 eV, is highest (1.87) at the lower end of that range. Within 1.5 eV of the Fermi level it is lowest (0.27) at +0.95 eV."]}, "run_times": {"this_property": ["Our DFT code, r²SCAN single point with density of states, 2 runs (12 atoms, 8×8×8 k-mesh, 14×14×14 k-mesh for the density of states): 62 to 79 s each on 16 vCPUs.", "Of these, the runs added for the analysis of the shells (methods run: r²SCAN) used 21 vCPU-minutes.", "Of these, the runs added for the analysis of the Fermi level (methods run: r²SCAN) used 17 vCPU-minutes.", "A calculation may also rest on runs that weren't added for it."]}}